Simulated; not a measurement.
{"formula": "K4NaCu3F12", "space_group": "Im-3m", "property": "altermagnetism and spin splitting", "method": {"name": "r²SCAN", "program": "dft", "known_error": "Its classing of a given order agreed with a second analysis for all 137 antiferromagnets in our tests, so it is as sure as the calculated order and structure."}, "notes": ["The remaining notes are on the crystal's structure and ground state.", "r²SCAN can choose the wrong magnetic order, or give one to a crystal that really has none."], "caution": "The crystal's structure or ground state is in some doubt; see the notes after the results.", "values": {"is_altermagnet": false, "largest_spin_moment_within_a_sphere_μB": 1.04}, "structure": {"cell": {"a": 8.104}, "sites": [["K", "8c", 0.25, 0.25, 0.25], ["Na", "2a", 0, 0, 0], ["Cu", "6b", 0, 0.5, 0.5], ["F", "12d", 0.25, 0, 0.5], ["F", "12e", 0.2707, 0, 0]], "relaxed_in": "r²SCAN", "starting_structure": "a calculated one from the Alexandria database"}, "ground_state": {"method": "r²SCAN", "program": "dft", "energy_above_hull_meV_per_atom": 0, "magnetic_order": "antiferromagnetic"}, "notes_on_the_results": {"notes": ["In the calculated order, spins are opposed in 1/3 of the Cu–Cu pairs at 4.05 Å and in 2/3 at 5.73 Å. The real crystal's pattern can be another.", "It isn't an altermagnet, since a translation takes one spin's atoms to the other's, which makes the two spins' bands the same at every k-point. None of the orders that were searched is one.", "The remaining notes are on the crystal's structure and ground state.", "In its magnetic order, a distortion strains the crystal by up to 1.0% and shifts atoms by up to 0.07 Å, which is averaged out in the structure that is given.", "Without a U, the gap in r²SCAN of a compound with moments on an open d shell can be several times too narrow."]}}